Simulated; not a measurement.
{"formula": "ZnInAlTe3Se", "space_group": "P1", "property": "surface energy and band edges", "of": {"face": "(1 0 0)", "terminations": ["Zn, with Te at 0.86 Å beneath it as cut", "Te, with In at 0.86 Å beneath it as cut"]}, "method": {"name": "r²SCAN+rVV10 on a slab", "program": "dft"}, "notes": ["The cut breaks 2.5 In–Te (2.80 Å), 2.5 Zn–Se (2.49 Å) and 2.5 Zn–Te (2.65 Å) bonds per nm², for the two new faces together.", "The slab's two sides differ, so its energy and stress are their means, and any pair of numbers is in the order of the terminations.", "The slab is bare and stoichiometric. A learned potential (PET-OMat) chose its cut.", "The values leave out spin–orbit coupling.", "The remaining notes are on the crystal's structure and ground state.", "The gap in r²SCAN+rVV10 is typically 20 to 30% too narrow, by our tests.", "With spin–orbit coupling a gap in r²SCAN+rVV10 is usually too narrow, so it needn't be nearer the real one than the gap without."], "caution": "Some of these results are doubtful; see the notes after them.", "values": {"mean_surface_energy_J_per_m2": null, "ionisation_energy_eV": null, "electron_affinity_eV": null}, "structure": {"cell": {"a": 5.923, "b": 5.919, "c": 7.312, "alpha": 66.11, "beta": 66.42, "gamma": 89.5}, "sites": [["Zn", "1a", 0, 0, 0], ["In", "1a", 0.7546, 0.2362, 0.4863], ["Al", "1a", 0.5191, 0.4771, 0.0029], ["Te", "1a", 0.1608, 0.6351, 0.2533], ["Te", "1a", 0.3626, 0.401, 0.7401], ["Te", "1a", 0.9152, 0.8378, 0.7411], ["Se", "1a", 0.6182, 0.1055, 0.2369]], "relaxed_in": "r²SCAN+rVV10", "starting_structure": "a calculated one from the Open Quantum Materials Database", "slab": {"atoms": 28, "thickness_A": 21.3, "surface_cell": {"a": 5.92, "b": 7.31, "gamma": 66.1}}}, "ground_state": {"method": "r²SCAN+rVV10", "program": "dft", "energy_above_hull_meV_per_atom": 32, "magnetic_order": "none"}, "notes_on_the_results": {"notes": ["As cut, the slab has an electric field inside, from a polar cut or from charge that passes between its sides, and it wasn't relaxed. Another termination of this face needn't have one. Such a field tilts a slab's levels, and makes its energy depend on its thickness. So its figures are unreliable, and none is given as a value."], "on_the_method": {"known_error": "None applies, since it gives no value."}}, "run_times": {"this_property": ["The learned potential PET-OMat, first guess at the structure, which DFT may not use (7 atoms): 11 s on 4 vCPUs (AMD EPYC).", "The learned potential PET-OMat, screening and relaxations of candidate slabs, 5 runs (at most 128 atoms): from 48 s (1 face) to 2.8 min (13 faces) on 16 vCPUs, summing to 6.4 min.", "r²SCAN+rVV10 single point, 30 runs: from 8 s (14 atoms, 90 k-points) to 9.7 min (56 atoms, 50 k-points, cell with vacuum) on 16 vCPUs, summing to 58 min.", "r²SCAN+rVV10 single point, 6 runs: from 27 s to 66 s (both of those: 7 atoms, 60 k-points) on 4 vCPUs (Intel Xeon), summing to 4.3 min.", "r²SCAN+rVV10 relaxation in a fixed cell, 2 runs (cell with vacuum): 78 s (42 atoms, 6 k-points, 5 steps) and 2.8 min (56 atoms, 8 k-points, 6 steps) on 16 vCPUs (Intel Xeon).", "r²SCAN+rVV10 single point with band energies (56 atoms, 15 k-points, bands at 22 k-points, cell with vacuum): 1.7 min on 16 vCPUs (AMD EPYC).", "r²SCAN+rVV10 single point with band energies, 2 runs (7 atoms, bands at 1 k-point): 22 s (36 k-points) and 26 s (48 k-points) on 4 vCPUs (Intel Xeon).", "HSE06 single point with band energies (7 atoms, 48 k-points, bands at 3 k-points): 27 s on 16 vCPUs (AMD EPYC).", "HSE06 single point (42 atoms, 6 k-points, cell with vacuum): 2.9 min on 16 vCPUs (Intel Xeon).", "Together these used 20 vCPU-hours.", "These runs were for 10 cuts of its faces together."]}}